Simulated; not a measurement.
{"formula": "Sr(ClO3)2", "space_group": "Fdd2", "property": "Seebeck coefficient against doping and temperature", "of": {"carriers": "holes"}, "method": {"name": "Boltzmann equation at a constant relaxation time, on HSE06's bands with spin–orbit coupling, as our own script fitted them to its levels and r²SCAN's", "program": "The DFT code and BoltzTraP2 26.3.1", "known_error": "In our only tests with gaps over 1 eV in r²SCAN, on three oxides and TiCoSb, whose gaps reach 2.2 eV, it fell short of all 14 measured coefficients, typically by a third."}, "notes": ["BoltzTraP2 interpolated the bands from 63 k-points that symmetry leaves distinct, and misses further points near the edges by about 2 meV.", "Each mass is that of one parabolic band with as many holes and the same conductivity or Seebeck coefficient.", "The values without an axis are for grains of all orientations side by side.", "While one sign of carrier conducts, the coefficient depends on how the relaxation time changes with energy, and not on its length. The second set of values has scattering in proportion to the density of states, which in doped crystals missed measurements by more, nearly always falling short, and sometimes had the wrong sign.", "Doping only moves the Fermi level in the static crystal's bands, which is crude at 10²¹ per cm³. Phonon drag and polarons are left out, and whether the crystal can be so doped or so heated isn't calculated.", "The remaining notes are on the crystal's structure and ground state.", "The gap in r²SCAN is typically 20 to 30% too narrow, by our tests."], "caution": "Some of these results are doubtful; see the notes after them.", "values": {"net_doping_per_cm3": [1e+18, 1e+19, 1e+20, 1e+21], "seebeck_coefficient_microvolt_per_K": {"300 K": [774, 576, 378, 189], "600 K": [830, 632, 433, 234], "900 K": [854, 656, 457, 258]}, "seebeck_coefficient_with_scattering_by_density_of_states_microvolt_per_K": {"300 K": [718, 520, 324, 146], "600 K": [809, 611, 413, 219], "900 K": [852, 654, 455, 259]}, "seebeck_coefficient_by_axis_microvolt_per_K": {"a": {"300 K": [752, 554, 356, 169], "600 K": [811, 613, 414, 216], "900 K": [837, 638, 440, 240]}, "b": {"300 K": [800, 602, 403, 206], "600 K": [848, 649, 451, 251], "900 K": [870, 672, 474, 274]}, "c": {"300 K": [797, 599, 401, 210], "600 K": [842, 643, 444, 244], "900 K": [859, 660, 462, 261]}}, "conductivity_over_relaxation_time_1e18_per_ohm_m_s": {"300 K": [0.0037, 0.037, 0.37, 3.4], "600 K": [0.0026, 0.026, 0.26, 2.5], "900 K": [0.002, 0.02, 0.2, 1.9]}, "conductivity_over_relaxation_time_by_axis_1e18_per_ohm_m_s": {"a": {"300 K": [0.0059, 0.059, 0.58, 4.9], "600 K": [0.0035, 0.035, 0.35, 3.2], "900 K": [0.0025, 0.025, 0.25, 2.3]}, "b": {"300 K": [0.0033, 0.033, 0.33, 3.3], "600 K": [0.0027, 0.027, 0.27, 2.6], "900 K": [0.0023, 0.023, 0.23, 2.2]}, "c": {"300 K": [0.002, 0.02, 0.19, 1.9], "600 K": [0.0016, 0.016, 0.16, 1.5], "900 K": [0.0013, 0.013, 0.13, 1.2]}}, "fermi_level_below_the_valence_band_top_eV": {"300 K": [-0.17, -0.11, -0.05, 0.01], "600 K": [-0.4, -0.28, -0.17, -0.04], "900 K": [-0.65, -0.47, -0.29, -0.1]}, "conductivity_mass_in_electron_masses": {"300 K": [7.6, 7.6, 7.7, 8.4], "600 K": [11, 11, 11, 11], "900 K": [14, 14, 14, 15]}, "seebeck_mass_in_electron_masses": {"300 K": [8.8, 8.8, 8.8, 8.7], "600 K": [6.8, 6.8, 6.7, 6.4], "900 K": [5.4, 5.4, 5.4, 5.2]}, "highest_power_factor_over_relaxation_time_1e10_W_per_m_K2_s": {"300 K": 12, "600 K": 14, "900 K": 13}, "doping_at_that_power_factor_per_cm3": {"300 K": 1e+21, "600 K": 1e+21, "900 K": 1e+21}, "seebeck_coefficient_at_that_power_factor_microvolt_per_K": {"300 K": 189, "600 K": 234, "900 K": 258}, "gap_of_these_bands_eV": 7.1}, "structure": {"cell": {"a": 11.528, "b": 12.619, "c": 7.466}, "sites": [["Sr", "8a", 0, 0, 0], ["Cl", "16b", 0.0533, 0.2309, 0.6862], ["O", "16b", 0.0116, 0.368, 0.231], ["O", "16b", 0.0407, 0.1927, 0.1297], ["O", "16b", 0.1224, 0.2088, 0.5243]], "relaxed_in": "r²SCAN", "starting_structure": "a calculated one from the Materials Project"}, "ground_state": {"method": "r²SCAN", "program": "dft", "energy_above_hull_meV_per_atom": 115, "magnetic_order": "none"}, "notes_on_the_results": {"notes": ["The holes are so heavy that they may hop rather than move in bands, which the calculation assumes.", "The bands are r²SCAN's, corrected by a fit to HSE06's own levels at 38 k-points. Near the edges the fit misses a point that is left out of it by about 1 meV, on average.", "The bands have a gap of 7.10 eV, against a gap of 5.83 eV in r²SCAN with spin–orbit coupling.", "Within 0.3 eV of their top, the valence bands have maxima at Γ (one valley), at Γ (one valley, 0.03 eV lower), at the zone-boundary point k = (0, 1, 0) (one valley, 0.09 eV lower), at a point near k = (0.01, 0.57, 0.01) (2 valleys, 0.19 eV lower) and further off at other points. Here k is in the reciprocal axes of the conventional cell. Valleys with a barrier of under 15 meV between them count as one.", "The highest power factor is sought among the dopings of 10¹⁷ to 10²¹ per cm³ that give the coefficient the carriers' own sign, and leave the Fermi level within 0.5 eV of the gap. At 300, 600 and 900 K it is still rising at one of those limits."]}, "run_times": {"this_property": ["r²SCAN+SOC single point with band energies, 3 runs (18 atoms, 32 k-points): from 17 s (bands at 8 k-points) to 96 s (bands at 63 k-points) on 16 vCPUs (Intel Xeon), summing to 2.8 min.", "Gaussian-process model of a hybrid's correction to the bands, 3 runs: 2 to 3 s each on 4 vCPUs (AMD EPYC), summing to 7 s.", "HSE06+SOC single point with band energies, 3 runs (18 atoms, 3×3×3 k-mesh, light settings): from 4.3 min (bands at 12 k-points) to 6.5 min (bands at 9 k-points) on 16 vCPUs (Intel Xeon), summing to 16 min.", "BoltzTraP2, band interpolation and Boltzmann transport (18 atoms, 34 bands, 63 irreducible k-points): 14 s on 4 vCPUs (AMD EPYC).", "BoltzTraP2, band interpolation and search for valleys (18 atoms, 34 bands, 63 irreducible k-points): 4 s on 4 vCPUs (AMD EPYC).", "Together these used 5.1 vCPU-hours."]}}